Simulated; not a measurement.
{"formula": "LaFe2Al", "space_group": "Pmma", "property": "orbital make-up of the electronic states", "method": {"name": "r²SCAN, with Löwdin's projections of the states", "program": "our DFT code", "known_error": "In our tests on 61 crystals, our DFT code and VASP agreed within 0.05 eV on a centre and 1 point on a share nine times in ten, but another choice of orbitals often changes a share by 10 to 60% of itself, and typically moves a centre by 0.1 eV, or by 0.3 for an early metal's d and 0.7 for a metal's p."}, "notes": ["Our DFT code projects the states on free atoms' orbitals, made orthogonal by Löwdin's method, and our own script averages over energy, so counts and shares are approximate.", "A shell's centre is the mean energy of the middle 80% of its filled states, over all its element's atoms, and its marks are the means around their 10% and 90% points. Its count includes its share of the bonds, so a formally empty shell has one too.", "Energies are from the Fermi level, and states are counted down to −12 eV, or −17 for La 5d and Al 3p. A shell may have gaps between its marks, so its centre is a mean and needn't be a level. Weight in a distant band can pull a mark far out, and the centre too.", "Densities of states are of both spins, and are converged to about 5%, except beside narrow peaks and in dips. Those at the Fermi level are averaged over about 0.1 eV, so beside a steep edge they take in its tail.", "The rest of the states lies in shells that aren't named, such as most elements' outer s, or in no orbital, as between the atoms. Most metals' empty p shells aren't projected on, so their neighbours' counts and shares take in part of that weight.", "The d shell of La is wide enough to take in part of the neighbours' states, so its weight in the filled states and at the Fermi level can be too high.", "The f shell of La is empty in the free atom, so its count is mixed in from other states, and its weight in the filled states and at the Fermi level depends much on the projection.", "The remaining notes are on the crystal's structure and ground state.", "r²SCAN puts the magnetic metals Cr, Fe and Co too low in energy beside many of their compounds, so one that has been made can seem unstable, most of all where that element is among its competing phases.", "r²SCAN can give a metal moments that are too large, or that the real one lacks, and can choose the wrong order."], "caution": "The crystal's structure or ground state is in some doubt; see the notes after the results.", "structure": {"cell": {"a": 5.225, "b": 4.017, "c": 7.298}, "sites": [["La", "2e", 0.25, 0, 0.3246], ["Fe", "2b", 0, 0.5, 0], ["Fe", "2e", 0.25, 0, 0.9168], ["Al", "2f", 0.25, 0.5, 0.6977]], "relaxed_in": "r²SCAN", "starting_structure": "a calculated one from the Alexandria database"}, "values": {"filled_shells": {"La 5d": {"electrons_per_atom": 2.4, "centre_eV": -2.09, "lower_mark_eV": -5.0, "upper_mark_eV": -0.4}, "La 4f": {"electrons_per_atom": 0.2, "centre_eV": -1.36, "lower_mark_eV": -3.6, "upper_mark_eV": -0.2}, "Fe 3d": {"electrons_per_atom": 6.7, "centre_eV": -2.38, "lower_mark_eV": -4.0, "upper_mark_eV": -0.7}, "Al 3p": {"electrons_per_atom": 2.2, "centre_eV": -2.18, "lower_mark_eV": -4.9, "upper_mark_eV": -0.5}}, "states_at_the_fermi_level_per_eV_per_atom": 0.59, "mean_states_per_eV_per_atom_in_ranges_from_the_fermi_level": {"−1.5 to 0 eV": 1.03, "−0.3 to 0 eV": 0.69, "0 to 0.3 eV": 0.6, "0 to 1.5 eV": 0.8}, "shares_at_the_fermi_level_percent": {"Fe 3d": 44, "La 5d": 26, "Al 3p": 12, "La 4f": 3, "the rest": 14}, "states_at_the_fermi_level_per_eV_per_atom_of_its_element": {"La 5d": 0.63, "La 4f": 0.073, "Fe 3d": 0.52, "Al 3p": 0.29}}, "ground_state": {"method": "r²SCAN", "program": "our DFT code", "energy_above_hull_meV_per_atom": 68, "magnetic_order": "antiferromagnetic", "kind_of_order_is_decided_in_this_method": false}, "notes_on_the_results": {"notes": ["Within 1.5 eV of the Fermi level the density of states, per eV and atom and averaged over about 0.1 eV, is highest (1.48) at −1.10 eV. Within 1.5 eV of the Fermi level it is lowest (0.56) at +0.25 eV.", "The remaining notes are on the crystal's structure and ground state.", "The magnetic order is undecided, since the lowest states are too close to rank with confidence."]}, "run_times": {"this_property": ["Our DFT code, r²SCAN single point with density of states (16 atoms, 189 k-points, 1,040-point k-mesh for the density of states, spin-polarised): 67 s on 16 vCPUs (AMD EPYC)."]}}